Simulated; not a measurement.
{"material": "WB₂ on AlN(0001)", "family": "contacts to nitride semiconductors", "design": {"semiconductor": "AlN", "face": "(0001)", "contact": "WB2"}, "name": "WB₂ on AlN(0001)", "semiconductor": "AlN", "semiconductor_face": "(0001)", "contact": "WB2", "contact_structure": "relaxed from COD 1510852", "contact_space_group": "P6_3/mmc", "spin": "none, so any magnetic order is left out", "terminating_element": null, "segregated_element": null, "method": "Periodic cells of alternating semiconductor and contact, each with two interfaces and its own orientation of the contact, which takes the strain. The learned potential PET-MAD chose each cell's endings and arrangement. Our DFT code then relaxed all but the semiconductor's middle in r²SCAN (PAW, 480 eV). A barrier joins r²SCAN's Fermi level to the bulk's HSE06 band edges through the electrostatic potential in that middle, with spin–orbit coupling in the valence edge. It is the named face's, and the interface energy is the mean of that face's and the opposite one's. The interface energy is against the bulk semiconductor and the strained contact, whose strain energy is the learned potential's, at the chemical potentials given, which are in the middle of any range that is left free, and against the pure element for any added atoms. That with no reservoir has each cell at the potentials that favour it least, of those that the two crystals allow. A relaxation has settled once its forces are under 0.12 eV/Å and the next step promises under 0.03 eV, or once they are under 0.35 eV/Å and two steps have gained under 0.03 eV.", "check_against_measurements": {"summary": "This method failed its comparison with measurements on such contacts. Against published electron barriers of 13 contacts on GaN and AlN, it was 1.16 eV off (root mean square), though studies of n-type and p-type layers differ by more than that among themselves. Within one study, the difference between two contacts was 1.00 eV off, which is worse than the 0.42 eV of predicting none. AlGaN₂, BN, most compounds and interface energies are unchecked. That comparison came before the search was made to favour stoichiometric faces, and a rerun of most of its cases was still worse than predicting none. The calculated gaps of GaN and AlN are 3.15 and 5.61 eV, against a measured 3.43 (Liu et al., MRS Proceedings) and 6.02 (Physical Review B 82, 075208, 2010). So these values are this method's, and aren't known to be a real contact's.", "properties": {}}, "notes": ["with one cell, the barrier is that of the arrangement found, and another search could give a different one", "on this polar face the barrier is rough, as the potential's slope in the semiconductor's middle is followed in a straight line to the face", "every interface is clean and at 0 K; the search lets the outer 3 to 4 Å of each crystal mix, which for a reactive metal can take up most or all of the contact, as that may be only 11 Å thick", "the search is short and can miss the lowest arrangement, and the barriers have no image lowering or band bending", "the k-mesh is shifted to leave out the zone's centre, so states at a band's very edge aren't sampled; a negative barrier means that the Fermi level lies in the band, and its size is rough", "VASP supplied the band edges' small steps from the k-mesh to the true extrema, and the spin–orbit shift", "in choosing the cells, any more or less N than a stoichiometric face has was priced at whichever end of the semiconductor's range of chemical potentials favours it least", "the search could add or remove outer atoms, so the element that meets the contact needn't be the one that usually ends this face"], "electron_barrier_eV": 2.81, "hole_barrier_eV": 2.79, "hse06_band_gap_eV": 5.61, "interface_energy_J_per_m2": 1.59, "interface_energy_with_no_reservoir_J_per_m2": 1.99, "values_are": "means over the cells", "cells_without_a_result": 0, "barrier_standard_error_eV": 0.27, "barrier_standard_error_is": "from the 0.27 eV by which such a contact's cells usually scatter", "chemical_potentials_against_the_elements_eV": {"Al": -1.63, "N": -1.63, "W": -0.5, "B": -0.25}, "cells": [{"contact_face": "(0001)", "contact_strains_percent": [3.2, 3.2], "area_angstrom2": 25.1, "formula": "Al27B29N27W12", "electron_barrier_eV": 2.81, "hole_barrier_eV": 2.79, "interface_energy_J_per_m2": 1.59, "rough_electron_barrier_at_the_opposite_face_eV": 1.65, "k_mesh": [6, 6, 1], "largest_force_eV_per_angstrom": 0.017, "relaxation_settled": true, "thickest_mixed_layer_angstrom": 0.0, "contact_atoms": 41, "contact_atoms_over_3.6_angstrom_from_the_semiconductors": 27, "structure_from_the_learned_potential": {"lattice_angstrom": [[0.0, 5.38, 0.0], [-4.659, -2.69, 0.0], [1.546, -0.89, 38.213]], "species": ["B", "B", "B", "W", "W", "W", "B", "B", "B", "B", "B", "N", "N", "N", "Al", "Al", "Al", "N", "N", "N", "Al", "Al", "Al", "N", "N", "N", "Al", "Al", "Al", "N", "N", "N", "Al", "Al", "Al", "N", "N", "N", "Al", "Al", "Al", "N", "N", "N", "Al", "Al", "Al", "N", "N", "N", "Al", "Al", "Al", "N", "N", "N", "Al", "Al", "Al", "N", "N", "N", "Al", "Al", "Al", "B", "B", "B", "B", "B", "B", "W", "W", "W", "B", "B", "B", "B", "B", "B", "W", "W", "W", "B", "B", "B", "B", "B", "B", "W", "W", "W", "B", "B", "B"], "cartesian_positions_angstrom": [[-1.551, 2.674, -15.047], [-3.115, 0.002, -15.046], [-4.647, 2.692, -15.047], [-1.553, 0.808, -13.462], [-3.027, 3.629, -13.459], [-0.077, 3.629, -13.459], [-3.106, 1.79, -12.299], [-4.658, -0.9, -12.3], [-3.201, 0.052, -11.826], [-4.561, 2.743, -11.826], [-1.553, 2.575, -11.825], [-3.098, -0.006, -10.27], [-0.004, 5.374, -10.27], [-1.551, 2.693, -10.269], [-1.552, 4.48, -9.682], [-4.657, -0.899, -9.655], [-3.105, 1.791, -9.655], [-1.552, -0.898, -7.801], [0.0, 1.791, -7.783], [-3.106, 1.791, -7.783], [-3.104, -0.003, -7.165], [-1.553, 2.691, -7.165], [-0.002, -0.003, -7.165], [-3.105, -0.002, -5.282], [-0.001, -0.002, -5.282], [-1.553, 2.69, -5.282], [-0.0, 1.792, -4.671], [-1.553, 4.482, -4.669], [-3.106, 1.792, -4.671], [0.0, 1.793, -2.781], [-1.553, 4.483, -2.781], [-3.106, 1.793, -2.781], [-3.106, 0.0, -2.193], [0.0, 0.0, -2.193], [-1.553, 2.69, -2.193], [-3.106, 0.0, -0.294], [0.0, 0.0, -0.294], [-1.553, 2.69, -0.294], [0.0, 1.793, 0.294], [-1.553, 4.483, 0.294], [-3.106, 1.793, 0.294], [0.0, 1.793, 2.193], [-1.553, 4.483, 2.193], [-3.106, 1.793, 2.193], [-3.106, 0.0, 2.781], [0.0, 0.0, 2.781], [-1.553, 2.69, 2.781], [-3.106, 0.0, 4.684], [0.0, 0.0, 4.684], [-1.553, 2.69, 4.684], [-0.0, 1.794, 5.267], [-1.553, 4.484, 5.267], [-3.106, 1.794, 5.267], [-1.553, 4.485, 7.176], [0.0, 1.795, 7.176], [-3.106, 1.795, 7.176], [-1.553, 2.692, 7.751], [-3.106, 0.002, 7.751], [-0.0, 0.002, 7.751], [-1.553, 2.692, 9.667], [-3.106, 0.002, 9.666], [-0.0, 0.002, 9.666], [-0.001, 1.795, 10.244], [-1.554, -0.894, 10.244], [-3.106, 1.796, 10.244], [-4.656, -0.894, 12.488], [-1.551, 4.486, 12.488], [-3.104, 1.796, 12.488], [-3.103, 3.589, 12.535], [-1.55, 0.899, 12.535], [-4.656, 0.899, 12.535], [-4.658, -2.683, 14.105], [-1.552, 2.696, 14.105], [-3.105, 0.007, 14.105], [-3.106, 1.797, 15.646], [-1.553, -0.893, 15.646], [-4.659, -0.893, 15.646], [-3.107, 0.003, 16.303], [-0.001, 0.003, 16.303], [-1.554, 2.693, 16.303], [-4.66, -0.893, 17.873], [-1.554, -0.893, 17.873], [-3.107, 1.797, 17.873], [-4.661, 0.901, 19.413], [-1.555, 0.901, 19.412], [-3.108, -1.789, 19.412], [-3.108, 0.005, 19.413], [-4.661, -2.685, 19.413], [-1.554, 2.695, 19.414], [-4.662, -0.895, 20.958], [-1.558, -0.891, 20.958], [-3.107, 1.798, 20.958], [-3.109, 0.003, 22.523], [-0.005, 0.005, 22.523], [-1.56, 2.692, 22.524]]}, "structure_relaxed_in_r2scan": {"lattice_angstrom": [[0.0, 5.38, 0.0], [-4.659, -2.69, 0.0], [1.551, -0.892, 38.111]], "species": ["B", "B", "B", "W", "W", "W", "B", "B", "B", "B", "B", "N", "N", "N", "Al", "Al", "Al", "N", "N", "N", "Al", "Al", "Al", "N", "N", "N", "Al", "Al", "Al", "N", "N", "N", "Al", "Al", "Al", "N", "N", "N", "Al", "Al", "Al", "N", "N", "N", "Al", "Al", "Al", "N", "N", "N", "Al", "Al", "Al", "N", "N", "N", "Al", "Al", "Al", "N", "N", "N", "Al", "Al", "Al", "B", "B", "B", "B", "B", "B", "W", "W", "W", "B", "B", "B", "B", "B", "B", "W", "W", "W", "B", "B", "B", "B", "B", "B", "W", "W", "W", "B", "B", "B"], "cartesian_positions_angstrom": [[-1.558, 2.695, -14.973], [-3.104, -0.002, -14.974], [-4.666, 2.69, -14.973], [-1.55, 0.786, -13.386], [-3.009, 3.638, -13.386], [-0.109, 3.649, -13.379], [-3.108, 1.792, -12.267], [-4.66, -0.896, -12.267], [-3.218, 0.064, -11.807], [-4.549, 2.751, -11.801], [-1.552, 2.563, -11.801], [-3.103, -0.002, -10.239], [-0.002, 5.378, -10.234], [-1.553, 2.692, -10.234], [-1.553, 4.482, -9.692], [-4.658, -0.897, -9.655], [-3.106, 1.792, -9.655], [-1.553, -0.897, -7.781], [0.0, 1.793, -7.762], [-3.106, 1.792, -7.762], [-3.102, -0.002, -7.169], [-1.553, 2.693, -7.17], [-0.003, -0.002, -7.17], [-3.105, -0.001, -5.273], [-0.001, -0.001, -5.274], [-1.553, 2.691, -5.274], [-0.0, 1.793, -4.678], [-1.553, 4.483, -4.676], [-3.106, 1.793, -4.678], [0.0, 1.793, -2.781], [-1.553, 4.483, -2.781], [-3.106, 1.793, -2.781], [-3.106, 0.0, -2.193], [0.0, 0.0, -2.193], [-1.553, 2.69, -2.193], [-3.106, 0.0, -0.294], [0.0, 0.0, -0.294], [-1.553, 2.69, -0.294], [0.0, 1.793, 0.294], [-1.553, 4.483, 0.294], [-3.106, 1.793, 0.294], [0.0, 1.793, 2.193], [-1.553, 4.483, 2.193], [-3.106, 1.793, 2.193], [-3.106, 0.0, 2.781], [0.0, 0.0, 2.781], [-1.553, 2.69, 2.781], [-3.106, 0.0, 4.677], [0.0, 0.0, 4.677], [-1.553, 2.69, 4.677], [0.0, 1.794, 5.274], [-1.553, 4.483, 5.274], [-3.106, 1.794, 5.274], [-1.552, 4.484, 7.171], [0.0, 1.794, 7.171], [-3.105, 1.794, 7.171], [-1.552, 2.691, 7.768], [-3.106, 0.001, 7.768], [0.001, 0.001, 7.768], [-1.552, 2.691, 9.664], [-3.105, 0.001, 9.664], [0.001, 0.001, 9.664], [0.001, 1.794, 10.267], [-1.552, -0.896, 10.267], [-3.105, 1.794, 10.267], [-4.66, -0.894, 12.496], [-1.555, 4.487, 12.494], [-3.107, 1.797, 12.496], [-3.108, 3.591, 12.541], [-1.555, 0.9, 12.541], [-4.662, 0.901, 12.544], [-4.661, -2.687, 14.076], [-1.554, 2.695, 14.076], [-3.107, 0.004, 14.077], [-3.108, 1.798, 15.605], [-1.556, -0.892, 15.604], [-4.662, -0.893, 15.605], [-3.106, 0.003, 16.274], [-0.002, 0.004, 16.274], [-1.555, 2.694, 16.274], [-4.66, -0.893, 17.84], [-1.551, -0.895, 17.84], [-3.107, 1.797, 17.84], [-4.66, 0.9, 19.396], [-1.554, 0.9, 19.38], [-3.107, -1.79, 19.38], [-3.106, 0.003, 19.392], [-4.658, -2.689, 19.392], [-1.55, 2.694, 19.392], [-4.663, -0.899, 20.922], [-1.56, -0.89, 20.922], [-3.103, 1.803, 20.922], [-3.117, 0.01, 22.523], [-0.004, -0.001, 22.521], [-1.551, 2.698, 22.521]]}}], "notes_on_the_results": {"notes": ["the search could add or remove atoms at the chemical potentials given, as if from a reservoir, and the interface energy includes what that gained; had the two crystals been their only source, with pure elements left over, the same cells would give 1.99 J/m², or less if those elements reacted in turn"]}, "run_times": ["structure search with the learned potential PET-MAD, 2 runs (95 to 238 atoms): 513 to 1,263 s each on 16 vCPUs (Intel Xeon).", "r²SCAN relaxation in our DFT code (95 atoms): 113 s on 16 vCPUs (AMD EPYC).", "r²SCAN single point in our DFT code (95 atoms): 290 s on 16 vCPUs (Intel Xeon)."]}